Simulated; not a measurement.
{"material": "amorphous Ge₂₇Sb₁₉Se₅₄", "family": "infrared chalcogenide glasses", "design": {"base": "Se", "second": "Ge", "second_percent": 27, "third": "Sb", "third_percent": 19, "fourth": null, "fourth_percent": 0}, "nominal_atomic_percent": {"Ge": 27.0, "Sb": 19.0, "Se": 54.0}, "method": "One cell of this glass, which learned potentials quenched from the melt and DFT then relaxed. One cell's values scatter about the glass's. The melts were cooled under a load, which was chosen to bring six trial glasses near their measured densities. So fast a quench leaves more disorder than a real glass has, and the composition may really crystallise or unmix. VASP then calculated the cells in r²SCAN+rVV10 at one k-point, without spin. A cell counts as relaxed if no force is over 0.15 eV/Å. A learned potential proposes how the ions follow a strain or a field, and directions in which it slides are pinned. That can leave one cell's modulus a fifth too high. The moduli are Voigt's averages, an upper bound. Neighbours are counted within 0.4 Å of the sum of their covalent radii but not across four-membered rings, and their means are over the atoms. The mean bond length averages each kind of bond's median. The formation energy is from the elements' crystals and molecules, whose runs had their own cutoff and k-meshes, with no correction. The electrons' responses are plain r²SCAN's. The spectrum is of independent electrons on a finer mesh, with the empty bands raised by HSE06's shift. Tauc's line is fitted where α is 100,000 to 400,000 per cm. The index is at 1550 nm, from that spectrum alone. The index leaves out the defects' absorption, below the Tauc gap or under 0.25 eV in r²SCAN. A nearly gapless cell's index can be a fifth from the others'.", "check_against_measurements": {"summary": "Against measurements on chalcogenide films and glasses, this method's mean error, and its root-mean-square error in a change, were: density 3% low and 4% (32 cases, and 1 with no value); Young's modulus 14% low and 20% (32 cases); index 7% high and 11% (18 cases); dielectric constant κ 4% high and 24% (8 cases, and 2 with no value); Tauc gap 22% low and 29% (27 cases). Over amorphous materials of all sorts, they were 1% high and 2% for 50 bond lengths, and 1% high and 13% for 53 coordination numbers. Between like materials the Tauc gap did no better than predicting no change. There were too few cases to judge dielectric constant κ. No formation energy or thermal conductivity was compared.", "properties": {"density": {"bar": "met", "least_change_taken_as_resolved": "10%"}, "Young's modulus": {"bar": "missed, with an error in a change of 20%, against a bar of 13% and 44% for predicting no change", "least_change_taken_as_resolved": "22%"}, "refractive index": {"bar": "missed, with an error in a change of 11%, against a bar of 3.5% and 22% for predicting no change", "least_change_taken_as_resolved": "13%"}, "mean bond length": {"bar": "missed, with an error in a change of 2.7% among films, against a bar of 2% and 22% for predicting no change", "least_change_taken_as_resolved": "4%"}, "mean coordination number": {"bar": "missed, with an error in a change of 13% (15% among films), against a bar of 10% and 69% for predicting no change", "least_change_taken_as_resolved": "17%"}}, "failed": {"Tauc gap, between like materials": "an error in a change of 29%, against a bar of 9% and 24% for predicting no change"}}, "atoms_in_the_cell": {"Ge": 26, "Sb": 18, "Se": 52}, "density_g_per_cm3": 4.849, "youngs_modulus_gpa": 17.413, "mean_coordination": 2.729, "mean_bond_length_angstrom": 2.529, "formation_energy_ev_per_atom": -0.14, "refractive_index": 3.265, "tauc_gap_ev": 1.049, "bulk_modulus_gpa": 17.2, "shear_modulus_gpa": 6.54, "hse06_gap_between_levels_at_gamma_ev": 1.24, "failures": ["It gave no response to a field. The electrons didn't reach self-consistency."], "structure_from_the_learned_potential": {"cubic_cell_side_angstrom": 14.098, "positions_angstrom": {"Ge": [[6.735, 5.994, 13.073], [4.515, 1.128, 7.48], [5.952, 3.706, 5.269], [8.209, 1.86, 4.235], [3.929, 11.089, 12.199], [11.498, 5.275, 7.109], [12.806, 9.11, 0.274], [0.587, 12.375, 0.259], [5.802, 10.043, 1.136], [2.162, 0.803, 12.887], [2.888, 7.512, 11.118], [8.131, 11.174, 12.816], [13.773, 5.839, 8.009], [9.967, 8.414, 6.937], [13.641, 3.592, 3.546], [12.213, 11.554, 12.079], [7.497, 2.62, 13.308], [0.502, 12.28, 4.743], [1.918, 5.271, 5.127], [12.301, 6.691, 11.518], [2.55, 8.283, 7.757], [3.797, 3.662, 11.068], [11.041, 10.689, 1.183], [5.584, 8.256, 13.509], [1.164, 6.482, 1.917], [10.864, 1.643, 1.506]], "Sb": [[12.432, 2.966, 5.971], [5.108, 6.838, 2.687], [10.101, 7.709, 10.334], [9.914, 4.955, 9.285], [6.356, 4.688, 10.81], [12.544, 0.303, 9.056], [2.827, 0.202, 3.373], [8.915, 11.607, 9.356], [0.76, 4.358, 13.15], [9.723, 5.264, 0.898], [3.143, 11.812, 7.64], [6.907, 9.774, 6.586], [6.632, 13.493, 2.297], [9.201, 13.951, 7.671], [12.656, 9.039, 3.939], [5.268, 7.205, 9.862], [0.626, 5.994, 10.627], [4.837, 13.869, 10.506]], "Se": [[12.046, 11.925, 9.768], [8.9, 6.972, 13.177], [6.38, 11.394, 8.509], [7.902, 7.77, 7.995], [6.609, 9.591, 11.766], [10.018, 3.088, 13.539], [12.521, 11.668, 3.742], [0.454, 8.962, 1.929], [7.874, 2.861, 6.389], [10.251, 1.399, 9.52], [8.071, 0.646, 0.607], [12.358, 6.71, 13.951], [2.195, 9.495, 9.763], [4.033, 3.277, 6.591], [13.83, 9.802, 12.288], [1.763, 12.703, 12.03], [2.803, 0.664, 9.061], [3.168, 8.725, 13.252], [6.954, 4.527, 0.888], [12.73, 3.366, 1.378], [8.203, 13.102, 11.482], [8.479, 13.601, 4.178], [6.395, 1.21, 8.99], [11.706, 8.671, 8.492], [0.585, 0.555, 4.582], [3.679, 9.668, 6.212], [0.53, 3.657, 7.25], [1.316, 0.666, 1.017], [0.58, 11.756, 7.064], [4.405, 13.46, 5.866], [1.927, 3.45, 3.313], [7.93, 11.208, 1.179], [2.778, 7.349, 3.645], [10.526, 8.637, 2.573], [0.555, 7.662, 6.671], [0.681, 2.172, 11.699], [11.648, 13.401, 6.847], [9.416, 10.523, 6.028], [10.548, 6.689, 5.43], [12.49, 13.32, 13.555], [5.802, 9.283, 3.359], [6.018, 2.314, 3.296], [4.485, 1.556, 12.502], [4.35, 11.825, 0.453], [6.364, 6.012, 4.827], [2.381, 11.713, 3.403], [13.756, 5.997, 3.865], [11.963, 4.354, 10.811], [3.297, 4.868, 13.16], [9.986, 3.102, 3.367], [3.66, 6.225, 8.056], [10.287, 10.11, 12.723]]}}, "structure_relaxed_by_dft": {"cubic_cell_side_angstrom": 14.101, "positions_angstrom": {"Ge": [[6.737, 6.104, 13.11], [4.414, 1.209, 7.55], [5.664, 4.262, 5.005], [7.934, 2.124, 4.321], [3.957, 11.12, 12.089], [11.788, 5.331, 6.942], [12.922, 9.011, 0.358], [0.678, 12.315, 0.237], [5.836, 10.305, 1.045], [2.187, 0.819, 12.85], [2.836, 7.541, 11.108], [8.29, 11.089, 12.751], [13.501, 6.757, 8.1], [9.903, 8.285, 6.735], [13.482, 3.564, 3.587], [12.283, 11.488, 12.12], [7.529, 2.787, 13.364], [0.438, 12.103, 4.679], [1.705, 4.271, 6.01], [12.554, 6.675, 11.475], [2.507, 8.424, 7.627], [3.789, 3.705, 11.17], [11.104, 10.589, 1.185], [5.661, 8.365, 13.594], [1.372, 6.418, 2.006], [10.529, 1.692, 1.634]], "Sb": [[12.143, 2.903, 5.872], [5.253, 7.237, 2.809], [10.282, 7.637, 10.205], [10.199, 4.878, 9.162], [6.331, 4.766, 10.831], [12.786, 0.181, 9.011], [2.614, 0.254, 3.31], [8.998, 11.58, 9.176], [0.962, 4.415, 13.464], [9.842, 5.371, 0.859], [3.139, 11.905, 7.631], [6.793, 9.547, 6.646], [6.609, 13.785, 2.422], [9.361, 14.096, 7.671], [12.51, 8.705, 3.948], [5.207, 7.293, 9.893], [0.839, 5.696, 10.762], [4.94, 13.865, 10.576]], "Se": [[12.11, 11.814, 9.818], [8.968, 6.978, 13.041], [6.429, 11.367, 8.449], [8.045, 7.6, 8.075], [6.683, 9.618, 11.722], [10.034, 3.128, 13.574], [12.435, 11.392, 3.835], [0.505, 8.858, 2.092], [7.55, 3.252, 6.36], [10.516, 1.406, 9.531], [7.735, 0.536, 0.272], [12.443, 6.644, 13.944], [2.015, 9.449, 9.721], [3.967, 3.451, 6.968], [14.001, 9.814, 12.438], [1.77, 12.728, 11.962], [2.82, 0.594, 9.221], [3.266, 8.75, 13.23], [7.013, 4.701, 0.963], [12.673, 3.041, 1.442], [8.399, 12.995, 11.364], [8.556, 13.932, 4.193], [6.373, 1.275, 8.987], [11.814, 8.652, 8.219], [0.348, 0.353, 4.494], [3.639, 9.844, 6.091], [0.179, 2.784, 7.356], [1.269, 0.692, 0.953], [0.589, 11.726, 7.051], [4.277, 13.591, 5.891], [1.758, 3.187, 3.695], [8.063, 11.174, 1.017], [2.995, 6.794, 3.886], [10.411, 8.549, 2.445], [0.676, 7.781, 6.311], [0.744, 2.305, 11.784], [11.743, 13.339, 6.832], [9.228, 10.373, 5.859], [10.423, 6.5, 5.302], [12.542, 13.269, 13.583], [5.513, 9.821, 3.298], [5.794, 2.084, 3.198], [4.52, 1.542, 12.546], [4.391, 12.022, 0.264], [6.677, 6.571, 4.848], [2.312, 11.671, 3.327], [13.639, 5.946, 3.598], [12.079, 4.32, 10.915], [3.546, 4.724, 13.403], [9.668, 3.384, 3.31], [3.699, 6.414, 7.978], [10.448, 9.975, 12.731]]}}, "run_times": ["melt and quench on a learned NEP in LAMMPS, and an anneal on PET-MAD-S 1.6, 6 runs (96 to 104 atoms): 1,115 to 1,565 s each on 4 vCPUs (AMD EPYC).", "r²SCAN+rVV10 relaxation in VASP, 6 runs (96 to 104 atoms): 1,011 to 1,736 s each on 16 vCPUs (AMD EPYC).", "r²SCAN response to a field in VASP, with no result: 6,461 s on 16 vCPUs (AMD EPYC).", "r²SCAN+rVV10 elastic constants in VASP, 6 runs (96 to 104 atoms): 930 to 2,660 s each on 16 vCPUs (AMD EPYC).", "HSE06 levels in VASP, 4 runs (96 to 104 atoms): 178 to 525 s each on 16 vCPUs (AMD EPYC).", "r²SCAN optical spectrum in VASP, 4 runs (96 to 104 atoms): 549 to 644 s each on 16 vCPUs (AMD EPYC).", "r²SCAN response to a field in VASP, 3 runs (96 to 104 atoms): 2,567 to 5,834 s each on 16 vCPUs (AMD EPYC).", "r²SCAN+rVV10 force constants in VASP, 3 runs (96 to 104 atoms): 473 to 909 s each on 16 vCPUs (AMD EPYC, Intel Xeon)."]}